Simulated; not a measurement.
{"formula": "Hf3MoB4", "space_group": "Pm", "property": "optical response and colour of a metal", "method": {"name": "r²SCAN", "program": "dft", "known_error": "In our tests on 21 metals, its reflectance near 633 nm missed the measured one by 4 percentage points in the median, but by 19 to 28 in copper, TiN and AuAl₂, and in an earlier test by 38 in VN."}, "notes": ["The spectrum is that of independent particles, without local fields or spin–orbit coupling. The free electrons' damping isn't calculated, but taken as 0.1 eV. The transitions between bands are smeared by 0.1 eV, and their lifetimes, which would smooth peaks and dips, are left out.", "A reflectance is a flat surface's at normal incidence, and the colour is that of its mirror reflection in daylight. They and ε are means over polarisations. The film is free-standing and has that mean ε, and the sunlight is AM1.5G. The sphere is far smaller than the wavelength, and a value for a range is a mean over photon energy.", "The lowest plasmon is taken as the first energy at which ε₁ rises through zero with an ε₂ under 2, or under 5 if that zero is sharp. The strongest peak of energy loss can lie far higher. Over 8 eV ε₁ often grazes zero, so the plasmon can be many eV wide, and another zero could have counted. Its energy hasn't been tested against measurement."], "structure": {"cell": {"a": 4.826, "b": 3.17, "c": 6.346, "beta": 91.13}, "sites": [["Hf", "1a", 0, 0, 0], ["Hf", "1a", 0.254, 0, 0.484], ["Hf", "1b", 0.5048, 0.5, 0.8415], ["Mo", "1b", 0.7471, 0.5, 0.3505], ["B", "1a", 0.4832, 0, 0.1415], ["B", "1a", 0.775, 0, 0.6295], ["B", "1b", 0.2967, 0.5, 0.1944], ["B", "1b", 0.9695, 0.5, 0.6885]], "relaxed_in": "r²SCAN", "starting_structure": "a guess, made by putting other elements into another crystal's structure, and relaxing or resizing it with learned potentials"}, "values": {"unscreened_plasma_energy_of_free_electrons_eV": 3.63, "least_unscreened_plasma_energy_over_polarisations_eV": 2.61, "polarisation_of_plasmon_and_onset": "in the direction in which the crystal conducts best", "lowest_plasmon_eV": 21.46, "interband_onset_eV": null, "reflectance_percent": {"450 nm": 47, "550 nm": 49, "633 nm": 47, "650 nm": 47}, "permittivity_at_633_nm": {"ε1": 9.4, "ε2": 18}, "interband_ε2": {"0.5 eV": 36, "0.75 eV": 30, "1 eV": 22, "1.25 eV": 19, "1.5 eV": 19, "2 eV": 18, "3 eV": 15, "5 eV": 10}, "colour_CIELAB": {"L*": 75, "a*": -1, "b*": 2, "C*": 2}, "sunlight_absorbed_by_an_opaque_piece_percent": 49, "daylight_through_a_10_nm_film_percent": 23, "width_of_hyperbolic_range_eV": 0.0, "absorption_of_a_small_sphere_in_water_um2_per_um3": {"400 to 700 nm": 12, "700 to 1350 nm": 5.4}, "mean_interband_ε2_from_800_to_2500_nm": 25}, "ground_state": {"method": "r²SCAN", "program": "dft", "energy_above_hull_meV_per_atom": 62, "magnetic_order": "none"}, "notes_on_the_results": {"notes": ["The free electrons' plasma energy is 3.63 eV (5.0 along b, 2.7 at 14° from a and 2.6 at 13° from c). The plasmon is given for light polarised in the direction in which the crystal conducts best. That polarisation's ε₁ first rises through zero at 1.42 eV, but with an ε₂ of 18 that is too damped to count as a plasmon. The lowest zero that is sharp, or has little loss, is the plasmon at 21.46 eV.", "For light polarised in the direction in which the crystal conducts best, the ε₂ of the transitions between bands is already over 1 at 0.3 eV, the lowest energy that is looked at, so no onset is given. A clear window, in which it stays under 1 just above the plasmon, is looked for only where the plasmon lies under 5 eV.", "At 633 nm, depending on the polarisation, the reflectance runs from 45 to 49%, a contrast of 4 points.", "The absorption of a small sphere of it in water has no strong, clear peak between 0.5 and 5 eV, but rises to 47 μm² per μm³ by 5 eV. The sphere's plasmon needs ε₁ near −3.5 and a small ε₂.", "From 4.26 eV to 5.67 eV, ε₁ is negative for one polarisation and positive for another, and that is the widest of several such stretches. But to count as hyperbolic it has to be larger in size than ε₂ in both, and no such range is 0.05 eV wide. Within that stretch it comes nearest at 4.64 eV, where ε is −1.1 + 12i at 28° from a and 1.3 + 11i along b."]}, "run_times": {"this_property": ["r²SCAN single point with independent-particle optics (8 atoms, 600 k-points, 300-point k-mesh for the optics, 105 bands, k·p interpolation between the k-points): 44 s on 4 vCPUs (AMD EPYC)."]}}